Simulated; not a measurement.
{"formula": "CdC7H2O6·3H2O", "space_group": "P1", "property": "refractive index and optical absorption", "method": {"name": "r²SCAN by independent particles, moved to HSE06's gap, without excitons, local fields, phonons or spin–orbit coupling", "program": "dft", "known_error": "In our tests on 54 crystals with direct gaps over 1.2 eV, it missed the refractive index measured below the gap by 3% on average, while Abbe numbers were about a quarter too high, and absorption near the edge was often only half the measured."}, "notes": ["Local fields, which are strong in a molecule or a molecular ion, would lower the index most along its bonds, and can halve the birefringence, though they hardly changed a carbonate's.", "Coordinates of k are in the reciprocal axes of the conventional cell.", "The remaining notes are on the crystal's structure and ground state.", "The gap in r²SCAN is typically 20 to 30% too narrow, by our tests."], "values": {"refractive_index_at_long_wavelengths": 1.71, "electronic_permittivity": 2.92, "refractive_index_at_589_nm": 1.75, "refractive_index_at_589_nm_by_polarisation": {"at 49° from c": 1.49, "at 31° from b": 1.77, "at 43° from c": 1.94}, "birefringence_at_long_wavelengths": 0.401, "birefringence_at_589_nm": 0.45, "abbe_number": 25, "onset_of_direct_absorption_at_1_per_μm_eV": 4.48, "onset_above_band_gap_eV": 0.11, "onset_of_direct_absorption_at_10_per_μm_eV": 4.76, "direct_absorption_at_589_nm_per_μm": 0, "efficiency_of_an_ideal_solar_cell_0.5_μm_thick_by_direct_absorption_percent": 0.0}, "structure": {"cell": {"a": 5.35, "b": 6.273, "c": 8.14, "alpha": 97.94, "beta": 105.17, "gamma": 110.21}, "sites": [["Cd", "1a", -0.007, -0.0023, -0.0055], ["H", "1a", 0.0272, 0.4537, 0.5023], ["H", "1a", 0.0797, 0.4461, 0.9478], ["H", "1a", 0.3439, 0.1763, 0.7416], ["H", "1a", 0.3877, 0.1772, 0.559], ["H", "1a", 0.3712, 0.755, 0.8259], ["H", "1a", 0.4959, 0.5662, 0.7884], ["H", "1a", 0.6671, 0.9651, 0.5878], ["H", "1a", 0.7989, 0.292, 0.7973], ["C", "1a", 0.2953, 0.8219, 0.2544], ["C", "1a", 0.5007, 0.724, 0.3416], ["C", "1a", 0.6772, 0.8168, 0.5097], ["C", "1a", 0.6815, 0.2567, 0.1595], ["C", "1a", 0.6944, 0.4524, 0.2962], ["C", "1a", 0.8804, 0.5347, 0.4622], ["C", "1a", 0.8811, 0.7252, 0.5816], ["O", "1a", 0.0524, 0.8097, 0.7366], ["O", "1a", 0.1384, 0.7182, 0.097], ["O", "1a", 0.3001, 1.0039, 0.3409], ["O", "1a", 0.4566, 0.2694, 0.681], ["O", "1a", 0.4712, 0.1684, 0.0223], ["O", "1a", 0.504, 0.5416, 0.2355], ["O", "1a", 0.5422, 0.7238, 0.8559], ["O", "1a", 0.8911, 0.2033, 0.1984], ["O", "1a", 0.9878, 0.2983, 0.8562]], "relaxed_in": "r²SCAN", "starting_structure": "a measured one from the Crystallography Open Database"}, "ground_state": {"method": "r²SCAN", "program": "dft", "energy_above_hull_meV_per_atom": 148, "magnetic_order": "none"}, "notes_on_the_results": {"notes": ["Every transition is moved up by 1.16 eV, which makes the least direct gap 4.47 eV, as in HSE06. The band gap in HSE06 is 4.36 eV, and without phonons nothing is absorbed between the two.", "The transition across r²SCAN's least direct gap, at the zone-boundary point k = (0.5, 0, −0.5), is weak: its Kane energy 2|p|²/m is 0.02 eV, as a mean over polarisations. The first transition at that point whose mean Kane energy is 1 eV or more lies 0.43 eV higher.", "Some polarisation reaches 1 per μm at 4.47 eV, and at 4.80 eV all of them do, a spread of 0.33 eV. The first polarisation lies at 40° from c and the last at 45° from a, 88° apart.", "Up to 11 eV, the mean ε₂, smoothed, has peaks of 3.5 at 5.0 eV, 2.4 at 5.8 eV and 1.7 at 9.1 eV.", "The onsets share the error of HSE06's gap. In our tests on crystals other than halides to which it gave 4 to 6 eV, HSE06 missed 14 measured band gaps by 0.4 eV on average, nearly always too narrow, and 28 edges of absorption by as much, either way."]}, "run_times": {"this_property": ["HSE06 single point with band energies (25 atoms, 24 k-points, bands at 6 k-points): 32 s on 16 vCPUs (AMD EPYC).", "r²SCAN single point with independent-particle optics, 2 runs (25 atoms, 80 k-points): 15 s (1 k-point for the optics, 36 empty bands) and 2.6 min (60 empty bands) on 16 vCPUs (AMD EPYC).", "Together these used 54 vCPU-minutes."]}}